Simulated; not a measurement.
{"formula": "TaNiCu", "space_group": "P-6m2", "property": "relaxed structure and formation energy", "method": {"name": "r²SCAN", "program": "dft", "known_error": "On alloys and other crystals with few anions or none in our tests, it missed measured formation enthalpies by 0.05 eV per atom and volumes by 1.5% on average. Its competing phases and elements may have used any of our builds. Put on one zero, their energies agreed within 0.13 meV per atom in nine of ten, but about one magnetic run in fifty ended in another state."}, "notes": ["A learned potential took the relaxation's first steps, and DFT finished it. No distortion of lower symmetry was looked for, except any that an order of spins or orbitals brings, so the crystal may be unstable against one.", "The values with spin–orbit coupling rest on a further run, with no atom moved. All the others leave it out.", "The hull is built from a list of measured and predicted phases of these elements, in the same method. Most of those were relaxed by a learned potential and then loosely by DFT, which in a few left the potential's cell as it was.", "In our tests the cohesive energies of 22 transition metals missed by 0.4 eV per atom on average, and a compound carries its elements' errors in proportion.", "The states at the Fermi level are averaged over about 0.1 eV.", "The formation energy is relative to bcc Ta, ferromagnetic fcc Ni and fcc Cu.", "Our list of phases has no other structure of this formula, so none was compared."], "structure": {"cell": {"a": 4.157, "c": 2.628}, "sites": [["Ta", "1a", 0, 0, 0], ["Ni", "1d", "1/3", "2/3", 0.5], ["Cu", "1f", "2/3", "1/3", 0.5]], "relaxed_in": "r²SCAN", "before_relaxation": {"source": "a calculated one from the Alexandria database", "space_group": "P-6m2", "cell": {"a": 4.199, "c": 2.651}, "sites": [["Ta", "1a", 0, 0, 0], ["Ni", "1d", "1/3", "2/3", 0.5], ["Cu", "1f", "2/3", "1/3", 0.5]]}}, "values": {"formation_energy_eV_per_atom": -0.097, "energy_above_hull_meV_per_atom": 95, "cohesive_energy_eV_per_atom": 5.6, "band_gap_eV": 0.0, "states_at_fermi_level_per_eV_per_atom": 0.66, "unenhanced_sommerfeld_coefficient_mJ_per_K2_per_mol_of_atoms": 1.56, "density_g_per_cm3": 12.8, "volume_Å3_per_atom": 13.11, "magnetic_order": "none", "formation_energy_with_spin_orbit_eV_per_atom": -0.094, "band_gap_with_spin_orbit_eV": 0.0, "states_at_fermi_level_with_spin_orbit_per_eV_per_atom": 0.66, "dimensions_of_bonding": 3, "is_polar": false, "nearest_neighbours_Å": {"Ni–Cu": 2.4, "Ta–Ta": 2.63}, "neighbours": {"Ta": "2 Ta at 2.63 Å, 6 Cu at 2.74 Å and 6 Ni at 2.74 Å", "Ni": "3 Cu at 2.40 Å, 2 Ni at 2.63 Å and 6 Ta at 2.74 Å", "Cu": "3 Ni at 2.40 Å, 2 Cu at 2.63 Å and 6 Ta at 2.74 Å"}, "lowest_mixture_of_other_formulas": [{"formula": "Ta2Ni", "space_group": "I4/mcm", "share_of_atoms": 0.4, "formation_energy_eV_per_atom": -0.253, "structure_is_from": "the Materials Project"}, {"formula": "Cu", "share_of_atoms": 0.333}, {"formula": "TaNi3", "space_group": "I4/mmm", "share_of_atoms": 0.267, "formation_energy_eV_per_atom": -0.341, "structure_is_from": "the Materials Project"}], "energy_above_that_mixture_meV_per_atom": 95}, "notes_on_the_results": {"notes": ["No lower state came from starting with parallel or opposed spins."]}, "run_times": {"relaxation_and_ground_state": ["The learned potential PET-OMat, first guess at the structure, which DFT may not use (3 atoms): 6 s on 4 vCPUs (Intel Xeon).", "r²SCAN single point, 11 runs: from 3 s (3 atoms, 1,053 k-points, light settings) to 37 s (6 atoms, 650 k-points, spin-polarised, light settings) on 4 vCPUs, summing to 2.2 min.", "r²SCAN relaxation, 2 runs (3 atoms): 6 s (1,134 k-points, 6 steps) and 48 s (6,400 k-points, 5 steps) on 4 vCPUs.", "r²SCAN single point with band energies (3 atoms, 1,500 k-points, bands at 408 k-points): 11 s on 4 vCPUs (Intel Xeon).", "r²SCAN single point with density of states (3 atoms, 4,312 k-points): 15 s on 4 vCPUs (Intel Xeon).", "r²SCAN+SOC single point with density of states (3 atoms, 4,312 k-points): 20 s on 16 vCPUs (Intel Xeon).", "Together these used 20 vCPU-minutes."]}}